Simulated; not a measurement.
{"formula": "V2WSe4S2", "space_group": "P3m1", "property": "band gap and magnetic moments under pressure", "method": {"name": "r²SCAN+rVV10, from cells of slightly less and more volume with the shape and atoms relaxed, at 0 K", "program": "dft", "known_error": "In our tests of r²SCAN on nine mostly stiff crystals without moments, the gap's dE/d ln V was on average 1.0 eV from the measured one and its dE/dP 7 meV per GPa, though a soft crystal's error per GPa can be many times that, and those tests say nothing of a magnet's slopes."}, "notes": ["Its molecules, chains or layers are only weakly bound to one another, so the modulus, and any slope per GPa, is rough.", "The slopes leave out spin–orbit coupling, which can change them.", "The remaining notes are on the crystal's structure and ground state.", "r²SCAN+rVV10 can choose the wrong magnetic order, or give one to a crystal that really has none."], "caution": "Some of these results are doubtful; see the notes after them.", "structure": {"cell": {"a": 3.265, "c": 19.705}, "sites": [["V", "1a", 0, 0, 0], ["V", "1b", "1/3", "2/3", 0.3293], ["W", "1a", 0, 0, 0.6506], ["Se", "1a", 0, 0, 0.2481], ["Se", "1a", 0, 0, 0.4105], ["Se", "1b", "1/3", "2/3", 0.0812], ["Se", "1b", "1/3", "2/3", 0.9188], ["S", "1b", "1/3", "2/3", 0.5729], ["S", "1b", "1/3", "2/3", 0.7283]], "relaxed_in": "r²SCAN+rVV10", "starting_structure": "a calculated one from the Alexandria database"}, "values": {"gap_slope_with_pressure_meV_per_GPa": -63.0, "gap_slope_with_log_volume_eV": 2.05, "least_direct_gap_slope_with_log_volume_eV": -0.87, "log_moment_slope_with_log_volume": 0.39, "hydrostatic_bulk_modulus_GPa": 32.5}, "ground_state": {"method": "r²SCAN+rVV10", "program": "dft", "energy_above_hull_meV_per_atom": 29, "band_gap_eV": 0.18, "band_gap_with_spin_orbit_eV": 0.17, "magnetic_order": "ferrimagnetic", "kind_of_order_is_decided_in_this_method": false}, "notes_on_the_results": {"notes": ["With 1% less and more volume (steps of 0.01 in ln V), and the shape and atoms relaxed, in the same magnetic order, the pressure changes by +0.35 and −0.30 GPa, which is a bulk modulus of 32.5 GPa. Each 1% of volume changes a by 0.11% and c by 0.77%.", "The r²SCAN+rVV10 gap changes by −22 meV when squeezed and by +19 meV when stretched, so dE/d ln V is 2.05 eV and dE/dP is −63.0 meV per GPa.", "The least direct gap changes by +9 meV when squeezed and by −9 meV when stretched, so its dE/d ln V is −0.87 eV and its dE/dP is 26.7 meV per GPa.", "The integral of the spin density's size, which is 0.33 μB per atom, changes by −0.40% when squeezed and by +0.37% when stretched, so d ln m/d ln V is 0.39.", "Its elastic constants didn't settle whether the structure is mechanically stable, and these results are for it with its symmetry kept.", "A slope of under 1 eV in the volume is within the method's error, so even its sign is unsure.", "The remaining notes are on the crystal's structure and ground state.", "The magnetic order is undecided, since the lowest states are too close to rank with confidence. Its opposed V moments are equal, as in an antiferromagnet, and it counts as ferrimagnetic only because no symmetry relates their sites.", "Calculated moments can open a gap as narrow as this crystal's in one that is really a metal, as r²SCAN's do in TaSe₂, though a real gap may also be wider."]}, "run_times": {"this_property": ["r²SCAN+rVV10 relaxation in a fixed cell, 5 runs (9 atoms, 288 k-points, spin-polarised): from 17 s (1 step) to 59 s (3 steps) on 16 vCPUs (AMD EPYC), summing to 2.7 min.", "r²SCAN+rVV10 single point with band energies, 3 runs (9 atoms, 288 k-points, bands at 107 k-points, spin-polarised): 24 to 29 s each on 16 vCPUs (AMD EPYC), summing to 81 s.", "Together these used 65 vCPU-minutes."]}}